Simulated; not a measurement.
{"formula": "Dy2Au2In", "space_group": "P4/mbm", "property": "surface energy and work function", "of": {"face": "(1 1 0)", "terminations": ["Dy, with 2 In at 0.90 Å beneath it as cut", "Au, with Dy2Au2 at 1.44 Å beneath it as cut"]}, "method": {"name": "r²SCAN on a slab", "program": "our DFT code", "known_error": "In our r²SCAN tests, work functions were 0.2 eV too low on average and up to 0.7 (37 faces of 16 crystals), and five elements' mean surface energies within 21% of measurement; compounds' are untested."}, "notes": ["The surface stress is rough: in our test on one face of a metal, it went from 0.8 to 1.9 N/m with the mesh and the thickness.", "The cut breaks 14.5 Dy–Au (2.92 to 3.01 Å), 9.7 Au–In (3.11 Å) and 9.7 Dy–In (3.47 Å) bonds per nm², for the two new faces together.", "The slab's two sides differ, so its energy and stress are their means, and any pair of numbers is in the order of the terminations.", "The slab is bare and stoichiometric. A learned potential (PET-OMat) chose its cut and starting positions, from which r²SCAN relaxed it, with its middle held. A reconstruction may have been missed, and no other thickness was tried.", "The values leave out spin–orbit coupling.", "The remaining notes are on the crystal's structure and ground state.", "Dy is calculated as trivalent, with its 4f electrons held in the core, so their moment and levels are left out. Its PAW file is pslibrary's, regenerated with an added f projector that was set by agreement with VASP.", "The ground state's values with spin–orbit coupling are our DFT code's without it, plus the changes that VASP finds in r²SCAN, since our DFT code can't add it with our PAW files that hold 4f electrons in the core."], "values": {"mean_surface_energy_J_per_m2": 1.29, "work_function_eV": [3.57, 4.38], "mean_tensile_surface_stress_averaged_over_directions_N_per_m": 1.5, "outer_atoms_move_out_from_slab_middle_A": [{"Dy": -0.22}, {"Au": -0.06}]}, "structure": {"cell": {"a": 7.908, "c": 3.7}, "sites": [["Dy", "4g", 0.1694, 0.6694, 0], ["Au", "4h", 0.3714, 0.8714, 0.5], ["In", "2b", 0, 0, 0.5]], "relaxed_in": "r²SCAN", "starting_structure": "a measured one from the Crystallography Open Database", "slab": {"atoms": 30, "thickness_A": 16.8, "surface_cell": {"a": 3.7, "b": 11.18, "gamma": 90.0}}}, "ground_state": {"method": "r²SCAN", "program": "our DFT code", "energy_above_hull_meV_per_atom": 0, "magnetic_order_without_4f_moments": "none"}, "notes_on_the_results": {"notes": ["Another cut of this face gives 1.29 J/m², as the mean of its two sides.", "Another cut of this face gives 1.26 J/m²."]}, "run_times": {"this_property": ["The learned potential PET-OMat, first guess at the structure, which DFT may not use (10 atoms): 13 s on 4 vCPUs (Intel Xeon).", "The learned potential PET-OMat, screening and relaxations of candidate slabs, 3 runs (at most 112 atoms): from 43 s (1 face) to 3.2 min (10 faces) on 16 vCPUs (AMD EPYC), summing to 4.8 min.", "Our DFT code, r²SCAN relaxation in a fixed cell, 6 runs (cell with vacuum): from 49 s (20 atoms, 50 k-points, 5 steps) to 2.3 min (40 atoms, 30 k-points, 5 steps) on 16 vCPUs (AMD EPYC), summing to 8.2 min.", "Our DFT code, r²SCAN single point, 10 runs: from 17 s (10 atoms, 945 k-points) to 1.9 min (30 atoms, 75 k-points, cell with vacuum) on 16 vCPUs (AMD EPYC), summing to 9.0 min.", "Together these used 5.9 vCPU-hours.", "These runs were for 6 cuts of its faces together."]}}